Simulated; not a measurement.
{"series": "Core levels of the products of the adsorption of AlEt3 on hydroxylated amorphous oxides", "what_changes": "the oxide", "about": "These values are gathered from the members' own records, and the series may have further members that aren't given here. A pair of members is compared in the methods that have both. The methods disagree on it if two put it in opposite orders, each by more than any stated margin, and it's otherwise too close to tell if one is within that margin. Signs are counted likewise. A percentage is null where the mean size is within the margin. Agreement between methods doesn't show that they're right.", "quantities": [{"quantity": "Al 2p3/2 binding energy from the clean face's vacuum level, in eV", "methods_and_checks": ["Plane-wave PAW DFT in VASP 6.6.1, as the difference of total energies with and without a core hole, corrected on a surface for the hole's periodic images. Each functional takes the same structure, which r²SCAN+rVV10 in our DFT code relaxed, mostly from a learned potential's proposal. Each element's binding energies are tied to one measured line, so the functionals' agreement on their size shows little, and it's their changes between members that test them. The runs have a frozen core, and on our test molecules r²SCAN's 2p shifts of Al, Si, P and S were on average 6 to 7% larger than all-electron PySCF's, by up to 0.6 eV, and some metals' were off by as large a share or more. A small shift whose initial- and final-state parts nearly cancel can be off by a larger one. A member with unlike atoms of an element gives the sort that its note names. Unless the quantity names an element, that atom can be of another element from one member to the next, as the one that binds comes first. Outside metals each face has its own zero, its vacuum level, so a change of binding energy between faces includes that of their potentials, and spectra wouldn't show it as it stands. Members can differ in their site and coverage, and their own records have the known errors."], "members": [{"member": "amorphous SiO₂ with 4.1 OH per nm²", "note": "2p3/2 of Al in C4H10Al, bonded to 2 C, and to O of the surface; its sort is unchecked against measurements", "r²SCAN": 79.29, "HSE06": 79.3, "PBEsol": 79.16}, {"member": "amorphous InGaZnO₄ with 6.9 OH per nm²", "note": "2p3/2 of Al in C4H10Al, bonded to 2 C, and to 2 O of the surface; its sort is unchecked against measurements", "r²SCAN": 77.89, "HSE06": 77.88, "PBEsol": 77.7}], "agreement": {"margin": 0.1, "all methods": {"on_each_member's_sign": {"agree": 2, "disagree": 0}, "on_each_pair's_order": {"agree": 1, "disagree": 0}}, "HSE06 against r²SCAN": {"on_each_member's_sign": {"agree": 2, "disagree": 0}, "on_each_pair's_order": {"agree": 1, "disagree": 0}, "mean_difference": 0.0, "mean_absolute_difference_as_percent_of_the_mean_size": 0.0, "mean_absolute_difference_in_changes_between_members_as_percent_of_their_mean_size": 1.4}, "PBEsol against r²SCAN": {"on_each_member's_sign": {"agree": 2, "disagree": 0}, "on_each_pair's_order": {"agree": 1, "disagree": 0}, "mean_difference": -0.16, "mean_absolute_difference_as_percent_of_the_mean_size": 0.2, "mean_absolute_difference_in_changes_between_members_as_percent_of_their_mean_size": 4.3}}}, {"quantity": "shift from free AlEt3's Al bonded to 3 C, in eV", "methods_and_checks": ["Plane-wave PAW DFT in VASP 6.6.1, as the difference of total energies with and without a core hole, corrected on a surface for the hole's periodic images. Each functional takes the same structure, which r²SCAN+rVV10 in our DFT code relaxed, mostly from a learned potential's proposal. Each element's binding energies are tied to one measured line, so the functionals' agreement on their size shows little, and it's their changes between members that test them. The runs have a frozen core, and on our test molecules r²SCAN's 2p shifts of Al, Si, P and S were on average 6 to 7% larger than all-electron PySCF's, by up to 0.6 eV, and some metals' were off by as large a share or more. A small shift whose initial- and final-state parts nearly cancel can be off by a larger one. A member with unlike atoms of an element gives the sort that its note names. Unless the quantity names an element, that atom can be of another element from one member to the next, as the one that binds comes first. Outside metals each face has its own zero, its vacuum level, so a change of binding energy between faces includes that of their potentials, and spectra wouldn't show it as it stands. Members can differ in their site and coverage, and their own records have the known errors."], "members": [{"member": "amorphous SiO₂ with 4.1 OH per nm²", "note": "2p3/2 of Al in C4H10Al, bonded to 2 C, and to O of the surface; counted from free AlEt3's Al bonded to 3 C; its sort is unchecked against measurements", "r²SCAN": 0.38, "HSE06": 0.42, "PBEsol": 0.29}, {"member": "amorphous InGaZnO₄ with 6.9 OH per nm²", "note": "2p3/2 of Al in C4H10Al, bonded to 2 C, and to 2 O of the surface; counted from free AlEt3's Al bonded to 3 C; its sort is unchecked against measurements", "r²SCAN": -1.02, "HSE06": -1.0, "PBEsol": -1.17}], "agreement": {"margin": 0.1, "all methods": {"on_each_member's_sign": {"agree": 2, "disagree": 0}, "on_each_pair's_order": {"agree": 1, "disagree": 0}}, "HSE06 against r²SCAN": {"on_each_member's_sign": {"agree": 2, "disagree": 0}, "on_each_pair's_order": {"agree": 1, "disagree": 0}, "mean_difference": 0.03, "mean_absolute_difference_as_percent_of_the_mean_size": 4.3, "mean_absolute_difference_in_changes_between_members_as_percent_of_their_mean_size": 1.4}, "PBEsol against r²SCAN": {"on_each_member's_sign": {"agree": 2, "disagree": 0}, "on_each_pair's_order": {"agree": 1, "disagree": 0}, "mean_difference": -0.12, "mean_absolute_difference_as_percent_of_the_mean_size": 17.1, "mean_absolute_difference_in_changes_between_members_as_percent_of_their_mean_size": 4.3}}}, {"quantity": "C 1s binding energy from the clean face's vacuum level, in eV", "methods_and_checks": ["Plane-wave PAW DFT in VASP 6.6.1, as the difference of total energies with and without a core hole, corrected on a surface for the hole's periodic images. Each functional takes the same structure, which r²SCAN+rVV10 in our DFT code relaxed, mostly from a learned potential's proposal. Each element's binding energies are tied to one measured line, so the functionals' agreement on their size shows little, and it's their changes between members that test them. The runs have a frozen core, and on our test molecules r²SCAN's 2p shifts of Al, Si, P and S were on average 6 to 7% larger than all-electron PySCF's, by up to 0.6 eV, and some metals' were off by as large a share or more. A small shift whose initial- and final-state parts nearly cancel can be off by a larger one. A member with unlike atoms of an element gives the sort that its note names. Unless the quantity names an element, that atom can be of another element from one member to the next, as the one that binds comes first. Outside metals each face has its own zero, its vacuum level, so a change of binding energy between faces includes that of their potentials, and spectra wouldn't show it as it stands. Members can differ in their site and coverage, and their own records have the known errors."], "members": [{"member": "amorphous SiO₂ with 4.1 OH per nm²", "note": "1s of C in C2H5, bonded to 2 H and C, and to Si of the surface; its sort is unchecked against measurements", "r²SCAN": 289.98, "HSE06": 290.05, "PBEsol": 289.99}, {"member": "amorphous InGaZnO₄ with 6.9 OH per nm²", "note": "1s of C in C2H5, bonded to 2 H and C, and to Ga of the surface; its sort is unchecked against measurements", "r²SCAN": 288.85, "HSE06": 288.93, "PBEsol": 288.88}], "agreement": {"margin": 0.1, "all methods": {"on_each_member's_sign": {"agree": 2, "disagree": 0}, "on_each_pair's_order": {"agree": 1, "disagree": 0}}, "HSE06 against r²SCAN": {"on_each_member's_sign": {"agree": 2, "disagree": 0}, "on_each_pair's_order": {"agree": 1, "disagree": 0}, "mean_difference": 0.075, "mean_absolute_difference_as_percent_of_the_mean_size": 0.0, "mean_absolute_difference_in_changes_between_members_as_percent_of_their_mean_size": 0.9}, "PBEsol against r²SCAN": {"on_each_member's_sign": {"agree": 2, "disagree": 0}, "on_each_pair's_order": {"agree": 1, "disagree": 0}, "mean_difference": 0.02, "mean_absolute_difference_as_percent_of_the_mean_size": 0.0, "mean_absolute_difference_in_changes_between_members_as_percent_of_their_mean_size": 1.8}}}, {"quantity": "shift from free AlEt3's C bonded to 2 H, C and Al, in eV", "methods_and_checks": ["Plane-wave PAW DFT in VASP 6.6.1, as the difference of total energies with and without a core hole, corrected on a surface for the hole's periodic images. Each functional takes the same structure, which r²SCAN+rVV10 in our DFT code relaxed, mostly from a learned potential's proposal. Each element's binding energies are tied to one measured line, so the functionals' agreement on their size shows little, and it's their changes between members that test them. The runs have a frozen core, and on our test molecules r²SCAN's 2p shifts of Al, Si, P and S were on average 6 to 7% larger than all-electron PySCF's, by up to 0.6 eV, and some metals' were off by as large a share or more. A small shift whose initial- and final-state parts nearly cancel can be off by a larger one. A member with unlike atoms of an element gives the sort that its note names. Unless the quantity names an element, that atom can be of another element from one member to the next, as the one that binds comes first. Outside metals each face has its own zero, its vacuum level, so a change of binding energy between faces includes that of their potentials, and spectra wouldn't show it as it stands. Members can differ in their site and coverage, and their own records have the known errors."], "members": [{"member": "amorphous SiO₂ with 4.1 OH per nm²", "note": "1s of C in C2H5, bonded to 2 H and C, and to Si of the surface; counted from free AlEt3's C bonded to 2 H, C and Al; its sort is unchecked against measurements", "r²SCAN": 0.62, "HSE06": 0.65, "PBEsol": 0.51}, {"member": "amorphous InGaZnO₄ with 6.9 OH per nm²", "note": "1s of C in C2H5, bonded to 2 H and C, and to Ga of the surface; counted from free AlEt3's C bonded to 2 H, C and Al; its sort is unchecked against measurements", "r²SCAN": -0.51, "HSE06": -0.46, "PBEsol": -0.6}], "agreement": {"margin": 0.1, "all methods": {"on_each_member's_sign": {"agree": 2, "disagree": 0}, "on_each_pair's_order": {"agree": 1, "disagree": 0}}, "HSE06 against r²SCAN": {"on_each_member's_sign": {"agree": 2, "disagree": 0}, "on_each_pair's_order": {"agree": 1, "disagree": 0}, "mean_difference": 0.04, "mean_absolute_difference_as_percent_of_the_mean_size": 7.1, "mean_absolute_difference_in_changes_between_members_as_percent_of_their_mean_size": 1.8}, "PBEsol against r²SCAN": {"on_each_member's_sign": {"agree": 2, "disagree": 0}, "on_each_pair's_order": {"agree": 1, "disagree": 0}, "mean_difference": -0.1, "mean_absolute_difference_as_percent_of_the_mean_size": 17.7, "mean_absolute_difference_in_changes_between_members_as_percent_of_their_mean_size": 1.8}}}, {"quantity": "shift from free AlEt3's C bonded to 3 H and C, in eV", "methods_and_checks": ["Plane-wave PAW DFT in VASP 6.6.1, as the difference of total energies with and without a core hole, corrected on a surface for the hole's periodic images. Each functional takes the same structure, which r²SCAN+rVV10 in our DFT code relaxed, mostly from a learned potential's proposal. Each element's binding energies are tied to one measured line, so the functionals' agreement on their size shows little, and it's their changes between members that test them. The runs have a frozen core, and on our test molecules r²SCAN's 2p shifts of Al, Si, P and S were on average 6 to 7% larger than all-electron PySCF's, by up to 0.6 eV, and some metals' were off by as large a share or more. A small shift whose initial- and final-state parts nearly cancel can be off by a larger one. A member with unlike atoms of an element gives the sort that its note names. Unless the quantity names an element, that atom can be of another element from one member to the next, as the one that binds comes first. Outside metals each face has its own zero, its vacuum level, so a change of binding energy between faces includes that of their potentials, and spectra wouldn't show it as it stands. Members can differ in their site and coverage, and their own records have the known errors."], "members": [{"member": "amorphous SiO₂ with 4.1 OH per nm²", "note": "1s of C in C2H5, bonded to 3 H and C; counted from free AlEt3's C bonded to 3 H and C; its sort is unchecked against measurements", "r²SCAN": -0.56, "HSE06": -0.55, "PBEsol": -0.65}, {"member": "amorphous InGaZnO₄ with 6.9 OH per nm²", "note": "1s of C in C4H10Al, bonded to 3 H and C; the mean of 1 at -0.99 and 1 at -0.46 in r²SCAN; counted from free AlEt3's C bonded to 3 H and C; its sort is unchecked against measurements", "r²SCAN": -0.72, "HSE06": -0.66, "PBEsol": -0.81}], "agreement": {"margin": 0.1, "all methods": {"on_each_member's_sign": {"agree": 2, "disagree": 0}, "on_each_pair's_order": {"agree": 1, "disagree": 0}}, "HSE06 against r²SCAN": {"on_each_member's_sign": {"agree": 2, "disagree": 0}, "on_each_pair's_order": {"agree": 1, "disagree": 0}, "mean_difference": 0.035, "mean_absolute_difference_as_percent_of_the_mean_size": 5.5, "mean_absolute_difference_in_changes_between_members_as_percent_of_their_mean_size": 31.2}, "PBEsol against r²SCAN": {"on_each_member's_sign": {"agree": 2, "disagree": 0}, "on_each_pair's_order": {"agree": 1, "disagree": 0}, "mean_difference": -0.09, "mean_absolute_difference_as_percent_of_the_mean_size": 14.1, "mean_absolute_difference_in_changes_between_members_as_percent_of_their_mean_size": 0.0}}}, {"quantity": "shift from the substrate's own line, of a surface atom that the species has changed, in eV", "methods_and_checks": ["Plane-wave PAW DFT in VASP 6.6.1, as the difference of total energies with and without a core hole, corrected on a surface for the hole's periodic images. Each functional takes the same structure, which r²SCAN+rVV10 in our DFT code relaxed, mostly from a learned potential's proposal. Each element's binding energies are tied to one measured line, so the functionals' agreement on their size shows little, and it's their changes between members that test them. The runs have a frozen core, and on our test molecules r²SCAN's 2p shifts of Al, Si, P and S were on average 6 to 7% larger than all-electron PySCF's, by up to 0.6 eV, and some metals' were off by as large a share or more. A small shift whose initial- and final-state parts nearly cancel can be off by a larger one. A member with unlike atoms of an element gives the sort that its note names. Unless the quantity names an element, that atom can be of another element from one member to the next, as the one that binds comes first. Outside metals each face has its own zero, its vacuum level, so a change of binding energy between faces includes that of their potentials, and spectra wouldn't show it as it stands. Members can differ in their site and coverage, and their own records have the known errors."], "members": [{"member": "amorphous SiO₂ with 4.1 OH per nm²", "note": "2p3/2 of surface Si bonded to 3 O, and to C of the species; its sort is unchecked against measurements", "r²SCAN": -0.87, "HSE06": -0.87, "PBEsol": -0.8}, {"member": "amorphous InGaZnO₄ with 6.9 OH per nm²", "note": "1s of surface O bonded to H and Zn, and to Al of the species; its sort is unchecked against measurements", "r²SCAN": 2.18, "HSE06": 2.19, "PBEsol": 1.99}], "agreement": {"margin": 0.1, "all methods": {"on_each_member's_sign": {"agree": 2, "disagree": 0}, "on_each_pair's_order": {"agree": 1, "disagree": 0}}, "HSE06 against r²SCAN": {"on_each_member's_sign": {"agree": 2, "disagree": 0}, "on_each_pair's_order": {"agree": 1, "disagree": 0}, "mean_difference": 0.005, "mean_absolute_difference_as_percent_of_the_mean_size": 0.3, "mean_absolute_difference_in_changes_between_members_as_percent_of_their_mean_size": 0.3}, "PBEsol against r²SCAN": {"on_each_member's_sign": {"agree": 2, "disagree": 0}, "on_each_pair's_order": {"agree": 1, "disagree": 0}, "mean_difference": -0.06, "mean_absolute_difference_as_percent_of_the_mean_size": 8.5, "mean_absolute_difference_in_changes_between_members_as_percent_of_their_mean_size": 8.5}}}]}